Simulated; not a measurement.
{"material": "A free film of tetragonal (P4₂/nmc) ZrO2 with (101) faces, 6 layers of cations thick, at its crystal's own lattice, bare, doped with 1 × (1 Y for Zr and 1 interstitial H) in the cell", "series": ["A free film of tetragonal (P4₂/nmc) ZrO2 with (101) faces, 6 layers of cations thick, at its crystal's own lattice, bare, doped with 1 × (a dopant's neutral group) in the cell. What changes is the dopant.", "A free film of a compound in the phase tetragonal (P4₂/nmc) with (101) faces, 6 layers of cations thick, at its crystal's own lattice, bare, doped with 1 × (1 Y for the host's cation and 1 interstitial H) in the cell. What changes is the compound.", "A free film of ZrO2, 6 layers of cations thick, with 4 in each, at its crystal's own lattice, doped with 1 × (1 Y for Zr and 1 interstitial H) in the cell. What changes is the phase and its face."], "method": "Plane-wave PAW DFT in VASP 6.6.1, with static nuclei and a 600 eV cutoff, on a neutral periodic film of Zr23YO48H with 14 Å of vacuum and a dipole correction. It was cut from the crystal's r²SCAN+rVV10 structure (indexed on a cell of 3.595, 3.595 and 5.204 Å at 90.0°, 90.0° and 90.0°), with a face of 7.189 × 7.275 Å at 60.4°. Energies are on a 1×2 k-mesh that is shifted off Γ. Levels are on a 2×2 one with Γ, which can miss a band's edge, and so are HSE06's energies, as differences from r²SCAN+rVV10's. One-shot HSE06 is HSE06's energy and levels on r²SCAN+rVV10's orbitals, without self-consistency. There is no vibrational energy, substrate or electrode. The cell has 24 cation sites, 4 in each layer, so the dopants aren't dilute. At each depth the learned potential PET-MAD, with an electrostatic term of ours, searched their sites and surroundings, from the undoped film's r²SCAN+rVV10 structure. The dopants stay in the named layers of cations, or for an anion beside them, and anything that only balances their charge may lie about a layer further. The middle is only 2 layers under a face's, so it isn't the bulk. It is both central layers, which dopants may share, so the sign of the vacuum's step there can depend on which the search took. r²SCAN+rVV10 relaxed the lowest few, with every atom free and steps from PET-MAD, and the other functionals' values are single points on the lowest that keeps the phase, or failing that the lowest. For the solution energy the undoped film takes up 1 cation of bixbyite Y2O3 and 0.5 H2O and gives off 1 cation of monoclinic ZrO2, with molecules as free ones at 0 K. By our own mark, a doped film keeps its phase if the bonds of the half of its cations that lie furthest from the dopants are, as vectors, within 0.16 Å of the undoped film's on average.", "known_errors": ["r²SCAN+rVV10's segregation energies, against 4 estimated from annealed surfaces (Y in ZrO2 and Al2O3, Ca in MgO and Mg in Al2O3): 143% off on average (our mark is 50%), and 3 are too large in size; 4 of 4 have the right sign. This missed our marks. Their trends across dopants, and the solution energies, are unchecked.", "The crystals' ionisation energies in HSE06, one-shot or self-consistent, against 9 from photoemission on oxides and GaN: 7% off on average (our mark is 10%), and 3 are too large in size; the changes between them are 71% off (mark 50%), and 24 of 27 go the right way. This missed our marks.", "A search with twice the effort, from another seed, found a lower form, by over 0.05 eV a cell, in 3 of 35 of the dopants' depths that keep their phase. The largest gain was 1.05 eV a cell, or 70% of their mean solution energy.", "In PBEsol, Quantum ESPRESSO's energies for each area differ from VASP's by 1.1% on average, in 82 of our bare films.", "On average over the 319 of our bare ZrO2 films that had both, one-shot HSE06 differs from self-consistent HSE06 by 0.2% in the energy for each area, +0.05 eV (+0.6%) in the ionisation energy and +0.12 eV (+2.4%) in the gap.", "A dopant's own empty level may be further off. One-shot gaps are wider than self-consistent ones by 10% in TiO2, 32% in CeO2, and within 5% of them in our other compounds that had both.", "A doped film often has several nearly tied forms, and which is lowest can change the vacuum's step by 1 eV, or as much as its whole size."], "doubts": ["Some of these results are doubtful; see the notes after them."], "thickness_at_the_crystal's_density_nm": 1.77, "segregation_energy_eV_per_Y": {"about": "The film's energy with the dopants there, over that with them in its middle.", "in the top layer": {"r²SCAN+rVV10": -1.998, "r²SCAN": -1.912, "PBEsol": -1.844, "LDA": -2.015, "one-shot HSE06": -1.961, "methods_agree_on_the_sign": "yes"}, "in the second layer": {"r²SCAN+rVV10": -0.282, "r²SCAN": -0.274, "PBEsol": -0.366, "LDA": -0.468, "one-shot HSE06": -0.381, "methods_agree_on_the_sign": "yes"}}, "about_the_edges": "Against the vacuum beside each face. The film's own edges are its last filled and first empty levels, wherever in the film they lie.", "the_undoped_film's_own_edges_eV": {"r²SCAN+rVV10": {"top": {"ionisation_energy": 7.14, "electron_affinity": 2.93}, "bottom": {"ionisation_energy": 7.14, "electron_affinity": 2.93}, "gap": 4.21}, "one-shot HSE06": {"top": {"ionisation_energy": 7.88, "electron_affinity": 2.45}, "bottom": {"ionisation_energy": 7.88, "electron_affinity": 2.45}, "gap": 5.44}}, "about_the_sites": "Coordinations are Hoppe's effective ones, with their weighted bond lengths, and charges are Bader's.", "with_the_dopants": {"in the top layer": {"search": "PET-MAD relaxed 576 starts, of which 10 left the phase, and r²SCAN+rVV10 relaxed 3. Of PET-MAD's starts, 4 came from the forms that like dopants or hosts take. The others ended +0.00 and +0.02 eV from this one.", "r²SCAN+rVV10_change_in_the_bonds_far_from_them_A": 0.01, "that_change_in_each_layer_from_the_top_A": [0.22, 0.09, 0.03, 0.01, 0.01, 0.01], "solution_energy_eV_per_Y": {"r²SCAN+rVV10": -1.86, "r²SCAN": -1.753, "PBEsol": -1.696, "LDA": -1.961, "one-shot HSE06": -1.708, "methods_agree_on_the_sign": "yes"}, "change_from_the_undoped_film_in_the_top's_vacuum_over_the_bottom's_eV": {"r²SCAN+rVV10": -1.27, "r²SCAN": -1.27, "PBEsol": -1.24, "LDA": -1.26}, "the_film's_own_edges_eV": {"r²SCAN+rVV10": {"top": {"ionisation_energy": 5.87, "electron_affinity": 1.65}, "bottom": {"ionisation_energy": 7.14, "electron_affinity": 2.91}, "gap": 4.23}, "one-shot HSE06": {"top": {"ionisation_energy": 6.62, "electron_affinity": 1.16}, "bottom": {"ionisation_energy": 7.89, "electron_affinity": 2.43}, "gap": 5.46}}, "r²SCAN+rVV10_sites": [{"what": "Y", "depth_under_the_top_layer_A": -0.1, "coordination": 6.5, "bond_A": 2.306, "bader_charge_e": 2.27}, {"what": "H", "depth_under_the_top_layer_A": -2.13, "distances_to_those_before_A": [3.19]}]}, "in the second layer": {"search": "PET-MAD relaxed 656 starts, of which 22 left the phase, and r²SCAN+rVV10 relaxed 3. Of PET-MAD's starts, 3 came from the forms that like dopants or hosts take. The others ended +0.05 and +0.05 eV from this one.", "r²SCAN+rVV10_change_in_the_bonds_far_from_them_A": 0.02, "that_change_in_each_layer_from_the_top_A": [0.54, 0.33, 0.09, 0.03, 0.01, 0.02], "solution_energy_eV_per_Y": {"r²SCAN+rVV10": -0.143, "r²SCAN": -0.114, "PBEsol": -0.218, "LDA": -0.414, "one-shot HSE06": -0.128, "methods_agree_on_the_sign": "yes"}, "change_from_the_undoped_film_in_the_top's_vacuum_over_the_bottom's_eV": {"r²SCAN+rVV10": 0.31, "r²SCAN": 0.32, "PBEsol": 0.28, "LDA": 0.29}, "the_film's_own_edges_eV": {"r²SCAN+rVV10": {"top": {"ionisation_energy": 7.01, "electron_affinity": 3.2}, "bottom": {"ionisation_energy": 6.7, "electron_affinity": 2.89}, "gap": 3.82}, "one-shot HSE06": {"top": {"ionisation_energy": 7.77, "electron_affinity": 2.71}, "bottom": {"ionisation_energy": 7.46, "electron_affinity": 2.4}, "gap": 5.06}}, "r²SCAN+rVV10_sites": [{"what": "Y", "depth_under_the_top_layer_A": 2.94, "coordination": 7.9, "bond_A": 2.35, "bader_charge_e": 2.26}, {"what": "H", "depth_under_the_top_layer_A": 1.38, "distances_to_those_before_A": [2.74]}]}, "in the middle": {"search": "PET-MAD relaxed 624 starts, of which 326 left the phase, and r²SCAN+rVV10 relaxed 6. Of PET-MAD's starts, 8 came from the forms that like dopants or hosts take. The others ended -0.21 (out of the phase), +0.15, +0.16, +0.16 and +0.22 eV from this one.", "r²SCAN+rVV10_change_in_the_bonds_far_from_them_A": 0.12, "that_change_in_each_layer_from_the_top_A": [0.24, 0.2, 0.27, 0.13, 0.06, 0.06], "solution_energy_eV_per_Y": {"r²SCAN+rVV10": 0.139, "r²SCAN": 0.159, "PBEsol": 0.148, "LDA": 0.054, "one-shot HSE06": 0.253, "methods_agree_on_the_sign": "yes"}, "change_from_the_undoped_film_in_the_top's_vacuum_over_the_bottom's_eV": {"r²SCAN+rVV10": -0.32, "r²SCAN": -0.32, "PBEsol": -0.3, "LDA": -0.3}, "the_film's_own_edges_eV": {"r²SCAN+rVV10": {"top": {"ionisation_energy": 6.85, "electron_affinity": 2.76}, "bottom": {"ionisation_energy": 7.17, "electron_affinity": 3.09}, "gap": 4.09}, "one-shot HSE06": {"top": {"ionisation_energy": 7.59, "electron_affinity": 2.26}, "bottom": {"ionisation_energy": 7.91, "electron_affinity": 2.59}, "gap": 5.33}}, "r²SCAN+rVV10_sites": [{"what": "Y", "depth_under_the_top_layer_A": 5.99, "coordination": 7.8, "bond_A": 2.348, "bader_charge_e": 2.26}, {"what": "H", "depth_under_the_top_layer_A": 7.28, "distances_to_those_before_A": [2.95]}]}}, "r²SCAN+rVV10_structure_with_the_dopants_in_the_top_layer": {"cell_A": [[7.189, 0.0, 0.0], [3.595, 6.325, 0.0], [0.0, 0.0, 31.7]], "fractional_positions": {"H": "0.5626 0.3125 0.7789", "O": "0.5927 0.2923 0.7492; 0.6348 0.7391 0.7377; 0.1222 0.2967 0.7373; 0.1332 0.7308 0.7349; 0.2912 0.9405 0.6927; 0.7573 0.9654 0.6917; 0.7726 0.4184 0.6859; 0.3395 0.3979 0.6838; 0.9522 0.6189 0.6498; 0.4318 0.6329 0.6437; 0.9707 0.0691 0.6392; 0.4580 0.0720 0.6383; 0.6098 0.2867 0.6014; 0.1000 0.2978 0.5997; 0.6501 0.7278 0.5929; 0.1259 0.7329 0.5916; 0.2771 0.9546 0.5544; 0.7703 0.9581 0.5541; 0.3081 0.3909 0.5458; 0.8025 0.3935 0.5447; 0.9440 0.6171 0.5081; 0.4399 0.6223 0.5076; 0.9770 0.0539 0.4989; 0.4731 0.0537 0.4986; 0.6117 0.2813 0.4614; 0.1099 0.2825 0.4612; 0.6454 0.7147 0.4525; 0.1430 0.7156 0.4522; 0.2805 0.9430 0.4150; 0.7797 0.9439 0.4148; 0.3126 0.3791 0.4056; 0.8117 0.3794 0.4055; 0.4491 0.6048 0.3681; 0.9492 0.6045 0.3679; 0.9807 0.0430 0.3597; 0.4801 0.0432 0.3595; 0.6184 0.2683 0.3207; 0.1180 0.2689 0.3207; 0.1468 0.7090 0.3128; 0.6464 0.7090 0.3127; 0.7850 0.9311 0.2765; 0.2848 0.9315 0.2764; 0.3185 0.3687 0.2685; 0.8184 0.3685 0.2685; 0.9551 0.5936 0.2274; 0.4550 0.5939 0.2274; 0.4791 0.0411 0.2211; 0.9782 0.0409 0.2211", "Y": "0.9564 0.0983 0.7150", "Zr": "0.9454 0.6013 0.7145; 0.4468 0.6140 0.7094; 0.4423 0.1052 0.7083; 0.7898 0.9252 0.6210; 0.7848 0.4281 0.6205; 0.2871 0.4310 0.6187; 0.2810 0.9323 0.6187; 0.6255 0.7557 0.5269; 0.6253 0.2527 0.5269; 0.1228 0.2564 0.5268; 0.1225 0.7565 0.5259; 0.4624 0.5793 0.4340; 0.9620 0.5789 0.4335; 0.4605 0.0822 0.4333; 0.9605 0.0827 0.4331; 0.7998 0.9045 0.3414; 0.3002 0.9037 0.3413; 0.2975 0.4105 0.3395; 0.7970 0.4107 0.3394; 0.1402 0.2284 0.2507; 0.6404 0.2275 0.2506; 0.1299 0.7435 0.2469; 0.6298 0.7435 0.2469"}}, "notes_on_the_results": {"doubts": ["The film with the dopants in the middle is only metastable. Another, in which the bonds far from them change by 0.49 Å, lies 0.21 eV a cell lower in r²SCAN+rVV10. No barrier towards the lower film was calculated, so this one may only rest on a shoulder on the way there.", "The undoped film may have such a lower form too, whether or not its own record has found one, so this doesn't show that the dopants cause it."]}, "run_times": ["a crystal's r²SCAN+rVV10 relaxation in VASP, with steps from PET-MAD, 2 runs (12 atoms): 274 to 305 s each on 16 vCPUs (AMD EPYC).", "a search of the faces with the learned potential PET-MAD, 2 runs (72 atoms): 197 to 273 s each on 16 vCPUs (Intel Xeon).", "a film's r²SCAN+rVV10 relaxation in VASP, with steps from PET-MAD, 17 runs (72 to 73 atoms): 965 to 2,310 s each on 16 vCPUs (AMD EPYC, Intel Xeon).", "a search of the dopants' sites with the learned potential PET-MAD, 12 runs (73 atoms): 285 to 615 s each on 32 vCPUs (AMD EPYC, Intel Xeon).", "a search of the dopants' sites with the learned potential PET-MAD, 4 runs (73 atoms): 23 to 141 s each on 8 vCPUs (AMD EPYC).", "a film's single points in VASP, in r²SCAN+rVV10, r²SCAN, PBEsol and the LDA, with Bader's charges by critic2, 4 runs (72 to 73 atoms): 1,567 to 2,195 s each on 16 vCPUs (AMD EPYC, Intel Xeon).", "a film's one-shot HSE06 single point in VASP, after one in r²SCAN+rVV10, 4 runs (72 to 73 atoms): 1,095 to 1,614 s each on 32 vCPUs (AMD EPYC, Intel Xeon).", "a crystal's single points in VASP, in r²SCAN+rVV10, r²SCAN, PBEsol and the LDA, with Bader's charges by critic2 (12 atoms): 263 s on 8 vCPUs (AMD EPYC).", "a crystal's one-shot HSE06 single point in VASP, after one in r²SCAN+rVV10, 2 runs (12 atoms): 197 to 312 s each on 8 vCPUs (AMD EPYC).", "a crystal's r²SCAN+rVV10 relaxation in VASP, with steps from PET-MAD (40 atoms): 1,171 s on 32 vCPUs (AMD EPYC).", "a crystal's single points in VASP, in r²SCAN+rVV10, r²SCAN, PBEsol and the LDA, with Bader's charges by critic2 (40 atoms): 1,337 s on 32 vCPUs (AMD EPYC).", "a crystal's one-shot HSE06 single point in VASP, after one in r²SCAN+rVV10 (40 atoms): 751 s on 16 vCPUs (AMD EPYC).", "a crystal's single points in VASP, in r²SCAN+rVV10, r²SCAN, PBEsol and the LDA, with Bader's charges by critic2 (12 atoms): 179 s on 16 vCPUs (AMD EPYC).", "a molecule's r²SCAN+rVV10 relaxation in VASP, and its single points in the other functionals (3 atoms): 457 s on 16 vCPUs (AMD EPYC)."]}